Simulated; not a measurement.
{"formula": "SrIrIn2", "space_group": "Cmcm", "property": "core-level binding energy in X-ray photoemission", "of": {"line": "Sr 3d5/2"}, "method": {"name": "HSE06 without the valence electrons' spin–orbit coupling, with a core electron lifted to the Fermi level on one atom in a supercell of 48 atoms, and the valence electrons relaxed (ΔSCF)", "program": "dft", "known_error": "In our tests without moments, this calculation in HSE06 put 15 measured lines of elements past Ti too low by 0.4 to 2.8 eV, so only differences between one element's crystals should be set against measurements."}, "notes": ["The energies are the calculation's own, with no measured line to set their scale. In the supercell, the DFT code's search for a lower state of the electrons was off. Satellites, vibrations and surfaces are left out."], "structure": {"cell": {"a": 4.398, "b": 11.091, "c": 7.96}, "sites": [["Sr", "4c", 0, 0.0593, 0.25], ["Ir", "4c", 0, 0.7814, 0.25], ["In", "8f", 0, 0.3429, 0.054]], "relaxed_in": "r²SCAN", "starting_structure": "a calculated one from the Materials Project"}, "values": {"binding_energy_from_the_fermi_level_eV": 131.87, "counted_from": "the Fermi level"}, "ground_state": {"method": "r²SCAN", "program": "dft", "energy_above_hull_meV_per_atom": 0, "magnetic_order": "none"}, "notes_on_the_results": {"notes": ["The same calculation in plain r²SCAN gives 133.34 eV. Part of that difference is the core's own, and alike in all of the element's crystals."]}, "run_times": {"this_property": ["HSE06 single point (8 atoms, 162 k-points): 91 s on 16 vCPUs (AMD EPYC).", "HSE06 ΔSCF core-level binding energy from a ground state and a spin-polarised core-hole run (48 atoms, 3×3×3 k-mesh): 50 min on 32 vCPUs (Intel Xeon).", "r²SCAN single point (8 atoms, 162 k-points): 6 s on 4 vCPUs (AMD EPYC).", "r²SCAN ΔSCF core-level binding energy from a ground state and a spin-polarised core-hole run (48 atoms, 3×3×3 k-mesh): 3.6 min on 16 vCPUs (AMD EPYC).", "Together these used 28 vCPU-hours."]}}